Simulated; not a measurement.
{"formula": "Ca3SnSe4", "space_group": "Cmmm", "property": "relaxed structure and formation energy", "method": {"name": "r²SCAN+rVV10", "program": "dft"}, "notes": ["A learned potential took the relaxation's first steps, and DFT finished it. No distortion of lower symmetry was looked for, except any that an order of spins or orbitals brings, so the crystal may be unstable against one.", "The values with spin–orbit coupling rest on a further run, with no atom moved. All the others leave it out.", "The hull is built from a list of measured and predicted phases of these elements, in the same method. Most of those were relaxed by a learned potential and then loosely by DFT, which in a few left the potential's cell as it was.", "A label such as Ca1 counts that element's sites, in the structure's order.", "The formation energy is relative to fcc Ca, grey Sn and trigonal Se.", "The gap in r²SCAN+rVV10 is typically 20 to 30% too narrow, by our tests."], "values": {"formation_energy_eV_per_atom": -1.833, "energy_above_hull_meV_per_atom": 39, "cohesive_energy_eV_per_atom": 4.45, "band_gap_eV": 1.95, "gap_is_direct": false, "least_direct_gap_eV": 2.12, "density_g_per_cm3": 4.37, "volume_Å3_per_atom": 26.33, "magnetic_order": "none", "formation_energy_with_spin_orbit_eV_per_atom": -1.828, "band_gap_with_spin_orbit_eV": 1.93, "least_direct_gap_with_spin_orbit_eV": 2.08, "dimensions_of_bonding": 3, "is_polar": false, "nearest_neighbours_Å": {"Ca–Se": 2.94, "Sn–Se": 3.0}, "neighbours": {"Ca1": "6 Se (4 at 2.94 and 2 at 2.95 Å) [CaSe₆ octahedron]", "Ca2": "6 Se (4 at 2.97 and 2 at 2.98 Å) [CaSe₆ octahedron]", "Sn": "6 Se (2 at 3.00 and 4 at 3.01 Å) [SnSe₆ octahedron]", "Se1": "4 Ca (2 at 2.94 and 2 at 2.98 Å) and 2 Sn at 3.01 Å", "Se2": "5 Ca (1 at 2.95 and 4 at 2.97 Å) and 1 Sn at 3.00 Å"}, "lowest_mixture_of_other_formulas": [{"formula": "CaSe", "space_group": "Fm-3m", "share_of_atoms": 0.75, "formation_energy_eV_per_atom": -2.337, "structure_is_from": "the Materials Project"}, {"formula": "SnSe", "space_group": "Pnma", "share_of_atoms": 0.25, "formation_energy_eV_per_atom": -0.478, "structure_is_from": "the Materials Project"}], "energy_above_that_mixture_meV_per_atom": 39}, "structure": {"cell": {"a": 8.431, "b": 11.904, "c": 4.198}, "sites": [["Ca", "2a", 0, 0, 0], ["Ca", "4f", 0.25, 0.25, 0.5], ["Sn", "2b", 0.5, 0, 0], ["Se", "4h", 0.2448, 0, 0.5], ["Se", "4i", 0, 0.2479, 0]], "relaxed_in": "r²SCAN+rVV10", "before_relaxation": {"source": "a calculated one from the Alexandria database", "space_group": "Cmmm", "cell": {"a": 8.51, "b": 12.019, "c": 4.238}, "sites": [["Ca", "2a", 0, 0, 0], ["Ca", "4f", 0.25, 0.25, 0.5], ["Sn", "2b", 0.5, 0, 0], ["Se", "4h", 0.2445, 0, 0.5], ["Se", "4i", 0, 0.2478, 0]]}}, "notes_on_the_results": {"notes": ["Through its 6 Se, Ca1 shares edges with 10 Ca and 2 Sn, and corners with 6 Sn. Through its 6 Se, Ca2 shares edges with 8 Ca and 4 Sn, and corners with 6 Ca (Ca–Se–Ca 178 to 179°). Through its 6 Se, Sn shares edges with 10 Ca and 2 Sn, and corners with 6 Ca.", "Another structure of this formula, one from Alexandria in space group P4/mmm, lies 18 meV per atom below the crystal. That structure has a formation energy of −1.851 eV per atom and 26.2 Å³ per atom, and is listed with 8 atoms in its primitive cell. On its own mesh of k-points, that structure's gap is 1.2 eV in r²SCAN+rVV10.", "No moments survive from a start with parallel spins.", "The band gap is indirect, from the zone-boundary point k = (0.5, 0.5, 0) to Γ. The least direct gap lies at the zone-boundary point k = (0.5, 0.5, 0). Here k is in the reciprocal axes of the conventional cell."], "on_the_method": {"known_error": "On compounds with a large volume per atom in our tests, it missed measured formation enthalpies by 0.06 eV per atom and volumes by 1.7% on average. Its competing phases and elements may have used any of our builds. Put on one zero, their energies agreed within 0.13 meV per atom in nine of ten, but about one magnetic run in fifty ended in another state."}}, "run_times": {"relaxation_and_ground_state": ["The learned potential PET-MAD, first guess at the structure, which DFT may not use (8 atoms): 14 s on 4 vCPUs (AMD EPYC).", "r²SCAN+rVV10 single point, 3 runs (8 atoms): from 6 s (32 k-points) to 21 s (54 k-points, spin-polarised) on 4 vCPUs (Intel Xeon), summing to 37 s.", "r²SCAN+rVV10 relaxation (8 atoms, 54 k-points, 4 steps): 14 s on 4 vCPUs (Intel Xeon).", "r²SCAN+rVV10 single point with band energies, 3 runs (8 atoms, 54 k-points): from 9 s (bands at 35 k-points) to 23 s (bands at 76 k-points) on 4 vCPUs (Intel Xeon), summing to 41 s.", "r²SCAN+rVV10+SOC single point with band energies (8 atoms, 32 k-points, bands at 11 k-points): 12 s on 16 vCPUs (Intel Xeon).", "Together these used 10 vCPU-minutes."]}}